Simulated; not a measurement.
{"material": "amorphous Zn₇₉Hf₂₁ oxide", "family": "amorphous oxide semiconductors", "design": {"base": "Zn", "second": "Hf", "second_percent": 21, "third": null, "third_percent": 0, "fourth": null, "fourth_percent": 0}, "nominal_atomic_percent": {"Hf": 9.5, "O": 54.75, "Zn": 35.75}, "method": "One cell of this glass, which learned potentials quenched from the melt and DFT then relaxed. One cell's values scatter about the glass's. Springs kept the hot anions from pairing. So fast a quench leaves more disorder than a real glass has, and the composition may really crystallise or unmix. VASP then calculated the cells in r²SCAN+rVV10 at one k-point, without spin. A cell counts as relaxed if no force is over 0.15 eV/Å. A learned potential proposes how the ions follow a strain or a field, and directions in which it slides are pinned. That can leave one cell's modulus a fifth too high. The moduli are Voigt's averages, an upper bound. Neighbours are counted within 1.32 times the cation's usual distance to its three nearest anions, and their means are over the cations. The mean bond length averages each kind of bond's median. The formation energy is from the elements' crystals and molecules, whose runs had their own cutoff and k-meshes, with no correction. The electrons' responses are plain r²SCAN's. ε∞ is from our DFT code, by perturbation theory on a 3×3×3 mesh, with the cells as VASP had relaxed them. The ions' part of κ is VASP's, with Born charges from a finite field at one k-point. The spectrum is VASP's, of independent electrons on a 3×3×3 mesh, with the empty bands raised by HSE06's shift. Tauc's line is fitted where α is 30,000 to 200,000 per cm, and no gap is given where it ends well below the cells' lowest transitions. The index is at 633 nm, from our DFT code's ε∞, with that spectrum's dispersion.", "check_against_measurements": {"summary": "Against measurements on dense films and bulk glasses of oxides and oxynitrides, this method's mean error, and its root-mean-square error in a change, were: density 1% low and 5% (45 cases); Young's modulus 18% low and 21% (29 cases); index 1% high and 3% (34 cases); dielectric constant κ 3% low and 37% (76 cases); Tauc gap 13% low and 23% (31 cases, and 1 with no value). Over amorphous materials of all sorts, they were 1% high and 2% for 50 bond lengths, and 1% high and 13% for 53 coordination numbers. No formation energy or thermal conductivity was compared. Those cases had ε∞ from VASP's finite field at one k-point, so the index and κ with our DFT code's ε∞ haven't been compared with measurements.", "properties": {"density": {"bar": "met", "least_change_taken_as_resolved": "12%"}, "Young's modulus": {"bar": "missed, with an error in a change of 21% (23% among films), against a bar of 11% and 64% for predicting no change", "least_change_taken_as_resolved": "26%"}, "refractive index": {"bar": "missed, with an error in a change of 4.1% among films, against a bar of 3.5% and 19% for predicting no change", "least_change_taken_as_resolved": "7%"}, "dielectric constant κ": {"bar": "missed, with an error in a change of 37% (45% among films), against a bar of 15% and 90% for predicting no change", "least_change_taken_as_resolved": "57%"}, "mean bond length": {"bar": "missed, with an error in a change of 2.7% among films, against a bar of 2% and 22% for predicting no change", "least_change_taken_as_resolved": "4%"}, "mean coordination number": {"bar": "missed, with an error in a change of 13% (15% among films), against a bar of 10% and 69% for predicting no change", "least_change_taken_as_resolved": "17%"}}}, "atoms_in_the_cell": {"Hf": 9, "O": 53, "Zn": 35}, "density_g_per_cm3": 6.576, "youngs_modulus_gpa": 83.319, "mean_coordination": 4.5, "mean_bond_length_angstrom": 2.015, "formation_energy_ev_per_atom": -2.117, "static_dielectric_constant": 14.387, "refractive_index": 2.07, "bulk_modulus_gpa": 97.053, "shear_modulus_gpa": 30.702, "electronic_dielectric_constant": 4.119, "hse06_gap_between_levels_at_gamma_ev": 3.119, "failures": [], "structure_from_the_learned_potential": {"cubic_cell_side_angstrom": 10.682, "positions_angstrom": {"Hf": [[4.772, 8.239, 7.555], [4.99, 0.296, 9.271], [9.938, 2.148, 0.555], [7.278, 2.649, 8.486], [4.761, 5.562, 10.179], [0.808, 5.494, 4.876], [10.477, 6.913, 10.267], [9.54, 5.949, 7.469], [4.919, 8.646, 1.32]], "O": [[2.49, 0.98, 5.275], [8.315, 1.83, 7.049], [7.997, 4.434, 7.717], [0.066, 5.259, 8.966], [6.027, 9.341, 6.005], [6.204, 7.318, 0.402], [7.632, 4.007, 4.606], [4.307, 3.914, 1.043], [8.048, 5.065, 1.44], [5.531, 1.745, 7.755], [0.069, 7.759, 8.429], [9.562, 0.338, 1.357], [9.8, 5.632, 3.805], [5.512, 6.593, 8.542], [10.355, 4.422, 6.334], [8.775, 9.509, 9.832], [9.365, 7.552, 1.241], [3.947, 9.725, 10.659], [9.466, 9.602, 6.515], [4.464, 7.233, 5.743], [2.148, 5.669, 6.52], [1.167, 8.365, 0.447], [7.96, 10.574, 4.181], [2.356, 1.695, 2.574], [7.806, 6.777, 6.401], [5.177, 4.194, 6.69], [8.568, 6.535, 9.375], [1.083, 2.284, 10.675], [8.759, 2.947, 9.908], [6.638, 1.236, 10.03], [3.853, 6.641, 1.158], [0.764, 5.632, 0.842], [3.398, 4.718, 9.132], [10.527, 6.999, 5.948], [3.668, 1.729, 9.843], [4.337, 4.283, 4.102], [1.225, 10.45, 8.53], [2.076, 6.526, 3.563], [4.04, 10.28, 7.538], [6.816, 7.065, 3.504], [6.379, 9.955, 1.646], [6.057, 9.254, 8.814], [10.239, 1.757, 4.808], [2.08, 2.765, 7.588], [4.165, 8.84, 3.186], [5.295, 1.545, 4.514], [9.942, 3.21, 2.188], [0.357, 9.668, 3.409], [1.665, 3.684, 4.484], [7.099, 2.096, 1.964], [6.208, 4.113, 9.833], [3.058, 7.907, 8.499], [1.897, 8.849, 5.79]], "Zn": [[1.949, 6.919, 1.656], [3.882, 5.337, 5.738], [2.249, 9.17, 9.729], [7.389, 8.095, 9.641], [5.228, 0.497, 6.129], [8.042, 4.86, 10.2], [7.737, 10.581, 0.391], [1.163, 2.396, 5.942], [9.966, 5.345, 1.97], [2.239, 10.47, 6.805], [6.502, 0.649, 3.152], [8.97, 3.237, 5.797], [3.003, 7.958, 4.49], [5.692, 8.254, 4.409], [1.636, 7.456, 7.243], [1.945, 0.06, 3.662], [5.875, 3.365, 5.029], [10.378, 9.175, 1.532], [9.583, 0.398, 3.349], [0.022, 8.793, 5.179], [5.902, 2.789, 0.681], [6.461, 5.54, 7.242], [4.027, 5.206, 2.525], [4.055, 3.149, 8.026], [10.063, 9.622, 8.421], [1.674, 4.613, 8.211], [3.458, 2.441, 4.105], [1.8, 1.539, 9.059], [8.756, 0.558, 5.779], [7.805, 8.71, 6.217], [7.599, 6.994, 1.781], [8.038, 6.007, 4.536], [2.894, 2.519, 0.827], [7.923, 3.611, 2.742], [0.697, 2.597, 3.263]]}}, "structure_relaxed_by_dft": {"cubic_cell_side_angstrom": 10.62, "positions_angstrom": {"Hf": [[4.739, 8.204, 7.504], [4.93, 0.303, 9.231], [9.791, 2.111, 0.591], [7.143, 2.715, 8.412], [4.708, 5.583, 10.126], [0.789, 5.419, 4.832], [10.423, 6.873, 10.211], [9.466, 5.998, 7.408], [4.832, 8.599, 1.358]], "O": [[2.574, 0.913, 5.195], [8.165, 1.945, 6.926], [7.947, 4.51, 7.735], [0.01, 5.224, 8.922], [5.91, 9.31, 5.939], [6.111, 7.319, 0.365], [7.577, 4.033, 4.552], [4.292, 3.923, 1.082], [8.008, 5.016, 1.382], [5.46, 1.694, 7.7], [0.075, 7.72, 8.377], [9.492, 0.315, 1.449], [9.723, 5.661, 3.769], [5.492, 6.573, 8.484], [10.286, 4.43, 6.311], [8.712, 9.544, 9.821], [9.313, 7.502, 1.253], [3.909, 9.705, 0.021], [9.461, 9.551, 6.487], [4.461, 7.119, 5.715], [2.13, 5.608, 6.466], [1.152, 8.343, 0.427], [7.989, 10.316, 4.266], [2.447, 1.597, 2.52], [7.772, 6.833, 6.266], [5.231, 4.118, 6.736], [8.519, 6.588, 9.313], [1.014, 2.243, 0.058], [8.663, 2.883, 9.812], [6.53, 1.283, 10.008], [3.823, 6.653, 1.185], [0.798, 5.593, 0.828], [3.335, 4.713, 9.092], [10.513, 6.973, 5.891], [3.589, 1.76, 9.742], [4.334, 4.213, 4.131], [1.175, 10.409, 8.473], [2.161, 6.352, 3.506], [3.949, 10.196, 7.543], [6.62, 7.038, 3.384], [6.322, 9.863, 1.721], [6.017, 9.246, 8.737], [10.178, 1.729, 4.786], [2.031, 2.73, 7.521], [3.89, 8.957, 3.185], [5.337, 1.506, 4.462], [9.921, 3.193, 2.21], [0.509, 9.581, 3.385], [1.638, 3.614, 4.415], [7.162, 2.017, 1.946], [6.14, 4.128, 9.791], [3.071, 7.807, 8.532], [1.958, 8.758, 5.816]], "Zn": [[1.92, 6.939, 1.642], [3.877, 5.212, 5.783], [2.23, 9.156, 9.651], [7.341, 8.121, 9.577], [5.093, 0.505, 6.089], [8.026, 4.846, 10.054], [7.647, 10.575, 0.455], [1.205, 2.307, 5.853], [9.925, 5.296, 1.943], [2.182, 10.432, 6.76], [6.561, 0.584, 3.198], [8.952, 3.259, 5.682], [2.963, 7.78, 4.523], [5.57, 8.214, 4.383], [1.659, 7.385, 7.246], [2.354, 10.438, 3.526], [5.877, 3.307, 5.046], [10.331, 9.126, 1.551], [9.635, 0.3, 3.433], [0.099, 8.759, 5.149], [5.907, 2.807, 0.731], [6.445, 5.598, 7.14], [3.89, 5.175, 2.581], [3.995, 3.109, 8.05], [9.971, 9.578, 8.396], [1.616, 4.571, 8.169], [3.49, 2.4, 4.049], [1.699, 1.558, 9.029], [8.768, 0.589, 5.85], [7.778, 8.78, 5.856], [7.526, 6.944, 1.698], [7.928, 6.032, 4.43], [2.889, 2.516, 0.805], [7.909, 3.585, 2.722], [0.79, 2.457, 3.155]]}}, "run_times": ["r²SCAN response to a field in our DFT code, 4 runs (97 to 102 atoms): 29 to 34 s each on one H100."]}